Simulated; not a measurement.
{"material": "Fm-3m Rh(111) on Fm-3m Th(111)", "family": "joints between two conductors", "design": {"substrate": "Th", "film": "Rh", "fit": 1}, "method": "One abrupt interface between two stoichiometric slabs in vacuum, at 0 K, with the film strained to the substrate. Indices are on the axes of each space group's standard setting. Each crystal was relaxed beforehand in r²SCAN+rVV10 in VASP. The learned potential PET-MAD ranked its faces and endings, and with D3 chose the arrangement, and but for magnetic metals and some other magnets set the film's thinning and inner displacements and each slab's far face, which DFT holds as they are. r²SCAN+rVV10 in our DFT code (PAW, 480 eV, dipole correction) relaxed up to 6 Å on each side of the interface, and the same atoms of each slab alone, for up to three pairs of endings. The values are those of the pair with the highest work of separation less the cost of its two cuts, which is the potential's less what the bare slabs gain in DFT.", "check_against_measurements": {"summary": "The works were compared with published values for 30 pairs. The 6 pairs of solid elements, whose values rest on estimated surface energies, were 0.27 J/m² off (root mean square), but the 24 of a metal on a carbide, nitride or boride, mostly measured as liquid drops and then raised by 28% (the median by which the solid metals' calculated surface energies exceed their liquids' measured surface tensions), were 1.3 J/m² too high on average, and their differences hardly beat predicting none (1.15 against 1.26 J/m²). The work functions of 41 faces, nearly all of elements, were 0.31 eV off, and 0.11 eV too low on average. Works between other compounds, and the distance, are unchecked. About a fifth of the library was added after this comparison: most of its magnets, ordered alloys and semimetals, every crystal of over 24 atoms, and those with Pr, Nd or a noble gas.", "properties": {"work of separation": {"bar": "missed, with an error in a change of 1.18 J/m², against a bar of 0.45 and 1.44 for predicting no change", "least_change_taken_as_resolved": "1.45 J/m²"}, "contact potential": {"bar": "missed, with an error in a change of 0.41 eV, against a bar of 0.30 and 0.82 for predicting no change", "least_change_taken_as_resolved": "0.45 eV"}}}, "warnings": ["Nothing tests how far the two crystals would react in time, or whether this interface could be grown. Other faces, endings or oxygen contents can give very different values."], "substrate": {"formula": "Th", "space_group": "Fm-3m", "lattice_lengths_A": [5.022, 5.022, 5.022], "face": "(111)", "cells_in_the_ending": 1, "outer_planes_before_relaxing": "Th, Th at 2.9 Å", "bare_work_function_eV": 3.61}, "film": {"formula": "Rh", "space_group": "Fm-3m", "lattice_lengths_A": [3.795, 3.795, 3.795], "face": "(111)", "cells_in_the_ending": 1, "outer_planes_before_relaxing": "Rh, Rh at 2.2 Å", "note": "The lattice lengths are the unstrained crystal's, and the bare levels the strained film's.", "bare_work_function_eV": 5.22}, "fit": "7 cells of Rh(111) on 4 of Th(111), with [12-3] along [10-1], in 43.7 Å² and 58 atoms; the film is strained by +0.0% and +0.0% in the plane and +0.2% along its normal", "values": {"work_of_separation_J_per_m2": 4.98, "shortest_distance_across_A": 2.47, "contact_potential_eV": 1.61}, "standard_errors": {}, "definitions": {"work_of_separation_J_per_m2": "The energy to part the interface into two relaxed slabs, with the film still strained.", "shortest_distance_across_A": "The shortest distance between an atom of the substrate and one of the film.", "contact_potential_eV": "The film's work function less the substrate's, on the bare faces that join."}, "search": ["the learned potential PET-MAD, with D3's dispersion, relaxed 32 placings, and has a work of separation of 5.30 J/m² for this one"], "other_endings": [], "bonding": "shortest distance across 2.47 Å (Rh–Th, the film's atom first); contacts within 1.17 times their covalent radii and 0.7 Å of both atoms' shortest: Rh–Th 29.8 per nm² at 2.47–3.29 Å", "structure": {"cell_A": [[7.102, 0.0, 0.0], [-3.551, 6.15, 0.0], [0.0, 0.0, 35.84]], "symbols": "Th Th Th Th Th Th Th Th Th Th Th Th Th Th Th Th Rh Rh Rh Rh Rh Rh Rh Rh Rh Rh Rh Rh Rh Rh Rh Rh Rh Rh Rh Rh Rh Rh Rh Rh Rh Rh Rh Rh Rh Rh Rh Rh Rh Rh Rh Rh Rh Rh Rh Rh Rh Rh", "substrate_atoms": 16, "positions_from_the_learned_potential_A": [[3.55, 0.04, 7.07], [1.78, 1.03, 9.82], [0.01, 1.02, 12.72], [3.18, 5.45, 15.61], [1.78, 3.11, 7.07], [-0.0, 4.11, 9.82], [-1.77, 4.1, 12.73], [4.91, 2.37, 15.57], [0.0, 0.04, 7.07], [5.33, 1.03, 9.82], [3.57, 1.01, 12.73], [-0.33, 5.42, 15.6], [-1.78, 3.11, 7.07], [3.55, 4.11, 9.82], [1.79, 4.09, 12.73], [1.39, 2.32, 15.57], [-0.91, 4.78, 28.77], [-0.4, 3.31, 26.63], [0.62, 4.49, 24.46], [-0.9, 4.78, 22.28], [-0.4, 3.32, 20.09], [0.65, 4.44, 17.81], [0.62, 0.38, 28.77], [-2.43, 5.07, 26.63], [2.14, 0.1, 24.46], [0.62, 0.39, 22.28], [-2.4, 5.08, 20.16], [2.07, 0.13, 17.81], [3.66, 3.9, 28.77], [4.16, 2.43, 26.63], [-1.92, 3.61, 24.46], [3.66, 3.9, 22.28], [4.18, 2.43, 20.08], [-1.9, 3.67, 17.83], [5.69, 2.14, 28.77], [6.19, 0.68, 26.63], [0.11, 1.85, 24.46], [5.68, 2.15, 22.28], [6.17, 0.7, 20.15], [0.04, 1.84, 17.81], [1.63, 5.66, 28.77], [2.14, 4.19, 26.63], [3.15, 5.37, 24.46], [1.62, 5.66, 22.28], [2.13, 4.17, 20.16], [3.14, 5.36, 18.09], [1.12, 3.02, 28.77], [1.63, 1.56, 26.63], [2.64, 2.73, 24.46], [1.12, 3.02, 22.28], [1.63, 1.57, 20.08], [2.69, 2.75, 17.8], [3.15, 1.26, 28.77], [0.11, 5.95, 26.63], [4.67, 0.97, 24.46], [3.15, 1.27, 22.25], [0.1, 5.95, 20.07], [4.67, 0.92, 17.77]], "relaxed_positions_A": [[3.55, 0.04, 7.07], [1.78, 1.03, 9.82], [0.06, 2.06, 12.7], [3.59, 6.15, 15.64], [1.78, 3.11, 7.07], [-0.0, 4.11, 9.82], [-1.73, 5.15, 12.71], [5.34, 3.09, 15.58], [0.0, 0.04, 7.07], [5.33, 1.03, 9.82], [3.61, 2.07, 12.69], [0.07, 6.16, 15.58], [-1.78, 3.11, 7.07], [3.55, 4.11, 9.82], [1.83, 5.14, 12.7], [1.8, 3.04, 15.58], [-0.51, 5.52, 28.82], [-0.0, 4.06, 26.68], [1.01, 5.23, 24.52], [-0.51, 5.52, 22.33], [-0.01, 4.05, 20.14], [1.04, 5.18, 17.86], [1.01, 1.13, 28.82], [-2.03, 5.81, 26.68], [2.53, 0.84, 24.52], [1.01, 1.13, 22.33], [-2.01, 5.82, 20.19], [2.49, 0.84, 17.84], [4.06, 4.64, 28.82], [4.56, 3.18, 26.68], [-1.52, 4.35, 24.52], [4.06, 4.64, 22.33], [4.56, 3.17, 20.13], [-1.51, 4.39, 17.86], [6.08, 2.89, 28.82], [6.59, 1.42, 26.68], [0.5, 2.6, 24.52], [6.08, 2.89, 22.33], [6.57, 1.44, 20.19], [0.46, 2.57, 17.86], [2.03, 6.4, 28.82], [2.53, 4.94, 26.68], [3.55, 6.11, 24.52], [2.02, 6.4, 22.33], [2.52, 4.91, 20.2], [3.54, 6.09, 18.11], [1.52, 3.76, 28.82], [2.02, 2.3, 26.68], [3.04, 3.48, 24.52], [1.52, 3.76, 22.33], [2.02, 2.3, 20.13], [3.08, 3.49, 17.83], [3.55, 2.01, 28.82], [0.5, 6.69, 26.68], [5.07, 1.72, 24.52], [3.55, 2.01, 22.31], [0.5, 6.69, 20.13], [5.08, 1.66, 17.83]], "largest_force_eV_per_A": 0.077}, "run_times": ["structure search with the learned potential PET-MAD and D3 (58 atoms): 100 s on 16 vCPUs (AMD EPYC).", "r²SCAN+rVV10 relaxation of a slab in our DFT code, 2 runs (42 to 58 atoms): 32 to 741 s each on 16 vCPUs (AMD EPYC).", "r²SCAN+rVV10 single point of a slab in our DFT code, 2 runs (42 to 58 atoms): 58 to 168 s each on 16 vCPUs (AMD EPYC).", "r²SCAN+rVV10 relaxation of a slab in our DFT code, 2 runs (16 atoms): 138 to 292 s each on 16 vCPUs (AMD EPYC).", "r²SCAN+rVV10 single point of a slab in our DFT code (16 atoms): 44 s on 16 vCPUs (AMD EPYC)."]}